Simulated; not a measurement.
{"formula": "Sr2TiO4", "space_group": "I4/mmm", "property": "the optical frequencies, with the atoms that move in each", "method": {"name": "lattice dynamics at Γ, starting from the crystal as relaxed in rVV10", "program": "VASP 6.6.1", "run_in": "rVV10", "as_run": ["VASP calculated the vibrations at Γ from displacements in rVV10, for the relaxed crystal."], "in_general": "The harmonic frequencies at the zone centre of the primitive cell are calculated in the ground state's own method and magnetic order, for a metal or an insulator. They leave out the longitudinal shift, anharmonicity and the rest of the zone, so they can't show that a crystal is stable. Against 15 or more crystals' measurements, r²SCAN's and HSE06's highest frequency was typically 2 or 3% off, more if soft. Our DFT code gives the force constants, or VASP the forces on displaced atoms, from which our own scripts take them. The scripts impose the crystal's symmetry and the acoustic sum rule, and find the modes."}, "notes": ["VASP calculated the vibrations at Γ from displacements in rVV10, for the relaxed crystal."], "values": {"lowest_optical_vibration_at_Γ_in_cm⁻¹": 115, "highest_vibration_at_Γ_without_the_longitudinal_shift_in_cm⁻¹": 537}, "structure": {"cell": {"a": 3.921, "c": 12.71}, "sites": [["Sr", "4e", 0, 0, 0.354], ["Ti", "2a", 0, 0, 0], ["O", "4c", 0, 0.5, 0], ["O", "4e", 0, 0, 0.1587]], "relaxed_in": "rVV10", "starting_structure": "a measured one from the Crystallography Open Database"}, "notes_on_the_results": {"notes": ["Optical vibrations at Γ in cm⁻¹, each with the element that has the largest share of its kinetic energy: 115 (×2, 99% Sr), 127 (×2, 79% O), 179 (×2, 79% Ti), 201 (100% Sr), 210 (39% O), 228 (×2, 98% O), 268 (×2, 99% O), 294 (100% O), 329 (53% Ti), 473 (93% O), 533 (×2, 100% O), 537 (100% O). In a polar crystal these are the transverse frequencies.", "Each element's frequency in cm⁻¹, if one of its atoms moved in every primitive cell, all in step, with the other atoms held, as a root mean square over sites and directions: Sr 134, Ti 213 and O 352. That leaves out the forces between an atom and its own copies, the nearest 3.9 Å away, so an atom that moved alone could be far faster. The root mean square of all the frequencies at Γ, with the three acoustic ones as zero, is 287 cm⁻¹."]}, "run_times": {"this_calculation": ["VASP, rVV10 forces in one displaced cell for Γ phonons, 10 runs (7 atoms, 147 k-points): 56 s to 2.4 min each on 16 vCPUs, summing to 15 min."]}}